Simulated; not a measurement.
{"formula": "IrNb3S6", "space_group": "P6_322", "property": "optical response and colour of a metal", "method": {"name": "r²SCAN", "program": "dft", "known_error": "In our tests on 21 metals, its reflectance near 633 nm missed the measured one by 4 percentage points in the median, but by 19 to 28 in copper, TiN and AuAl₂, and in an earlier test by 38 in VN."}, "notes": ["The spectrum is that of independent particles, without local fields or spin–orbit coupling. The free electrons' damping isn't calculated, but taken as 0.1 eV. The transitions between bands are smeared by 0.1 eV, and their lifetimes, which would smooth peaks and dips, are left out.", "A reflectance is a flat surface's at normal incidence, and the colour is that of its mirror reflection in daylight. They and ε are means over polarisations. The film is free-standing and has that mean ε, and the sunlight is AM1.5G. The sphere is far smaller than the wavelength, and a value for a range is a mean over photon energy. The dip is the lowest clear local minimum from 390 to 750 nm, and its place is only rough.", "The lowest plasmon is taken as the first energy at which ε₁ rises through zero with an ε₂ under 2, or under 5 if that zero is sharp. The strongest peak of energy loss can lie far higher. Over 8 eV ε₁ often grazes zero, so the plasmon can be many eV wide, and another zero could have counted. Its energy hasn't been tested against measurement."], "values": {"unscreened_plasma_energy_of_free_electrons_eV": 1.61, "least_unscreened_plasma_energy_over_polarisations_eV": 1.45, "polarisation_of_plasmon_and_onset": "along c", "lowest_plasmon_eV": 22.26, "interband_onset_eV": null, "reflectance_percent": {"450 nm": 37, "550 nm": 40, "633 nm": 42, "650 nm": 42}, "permittivity_at_633_nm": {"ε1": 9.6, "ε2": 14}, "dip_in_reflectance": {"wavelength_nm": 400, "reflectance_percent": 35}, "interband_ε2": {"0.5 eV": 17, "0.75 eV": 9.7, "1 eV": 12, "1.25 eV": 16, "1.5 eV": 14, "2 eV": 14, "3 eV": 9.0, "5 eV": 11}, "colour_CIELAB": {"L*": 70, "a*": -1, "b*": 3, "C*": 3}, "sunlight_absorbed_by_an_opaque_piece_percent": 59, "daylight_through_a_10_nm_film_percent": 33, "width_of_hyperbolic_range_eV": 0.0, "absorption_of_a_small_sphere_in_water_um2_per_um3": {"400 to 700 nm": 11, "700 to 1350 nm": 4.8}, "mean_interband_ε2_from_800_to_2500_nm": 13}, "structure": {"cell": {"a": 5.789, "c": 11.943}, "sites": [["Ir", "2c", "1/3", "2/3", 0.25], ["Nb", "2a", 0, 0, 0], ["Nb", "4f", "1/3", "2/3", 0.5033], ["S", "12i", 0.001, 0.3323, 0.8683]], "relaxed_in": "r²SCAN", "starting_structure": "a calculated one from the Open Quantum Materials Database"}, "ground_state": {"method": "r²SCAN", "program": "dft", "energy_above_hull_meV_per_atom": 29, "magnetic_order": "none"}, "notes_on_the_results": {"notes": ["The free electrons' plasma energy is 1.61 eV (1.4 across c and 1.9 along c). The plasmon is given for light polarised along c, where the crystal conducts best. That polarisation's ε₁ first rises through zero at 0.77 eV, but with an ε₂ of 8.3 that is too damped to count as a plasmon. The lowest zero that is sharp, or has little loss, is the plasmon at 22.26 eV.", "Up to 8 eV, the mean ε₂ of the transitions between bands has local peaks of 17 at 1.2 eV, 12 at 3.8 eV and 12 at 5.4 eV. For light polarised along c, the ε₂ of the transitions between bands is already over 1 at 0.3 eV, the lowest energy that is looked at, so no onset is given. A clear window, in which it stays under 1 just above the plasmon, is looked for only where the plasmon lies under 5 eV.", "At 633 nm, by axis, ε is 9.7 + 17i across c and 9.3 + 8.5i along c. Depending on the polarisation, it reflects 45% across c and 35% along c, a contrast of 11 points by the unrounded values.", "The absorption of a small sphere of it in water has no strong, clear peak between 0.5 and 5 eV, but rises to 30 μm² per μm³ by 5 eV. The sphere's plasmon needs ε₁ near −3.5 and a small ε₂.", "From 0.31 eV to 0.76 eV, ε₁ is negative for one polarisation and positive for another, and that is the widest of several such stretches. But to count as hyperbolic it has to be larger in size than ε₂ in both, and no such range is 0.05 eV wide. Within that stretch it comes nearest at 0.60 eV, where ε is 13 + 12i across c and −12 + 17i along c."]}, "run_times": {"this_property": ["r²SCAN single point with independent-particle optics (20 atoms, 256 k-points, 234 bands, k·p interpolation between the k-points): 4.3 min on 4 vCPUs (AMD EPYC)."]}}